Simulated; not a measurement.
{"formula": "Y2CuAl", "space_group": "P4/mmm", "property": "plasma frequency and Fermi velocity", "method": {"name": "r²SCAN", "program": "The DFT code and BoltzTraP2 26.3.1", "known_error": "In our tests on 28 metals, its plasma frequencies missed the measured ones by 13% in the median and were mostly too high, most of all in the magnets Fe and FeSn, at 1.7 and 2.6 times the measured."}, "notes": ["BoltzTraP2 interpolated the bands from 228 irreducible k-points. The sums over the Fermi surface are at 300 K, without spin–orbit coupling. The plasma frequency is Drude's, unscreened. All electrons are taken to have one mean free path λ, which isn't calculated. Correlations that make electrons heavier are left out."], "caution": "The crystal's structure or ground state is in some doubt; see the notes after the results.", "values": {"plasma_frequency_eV": 3.78, "rms_fermi_velocity_1e5_m_per_s": 4.22, "resistivity_times_mean_free_path_1e-16_ohm_m2": 16.5, "lowest_plasma_frequency_eV": 3.65, "highest_plasma_frequency_eV": 4.01, "resistivity_times_mean_free_path_along_best_axis_1e-16_ohm_m2": 14.2, "resistivity_times_mean_free_path_along_worst_axis_1e-16_ohm_m2": 17.9}, "structure": {"cell": {"a": 3.48, "c": 7.348}, "sites": [["Y", "2g", 0, 0, 0.2349], ["Cu", "1c", 0.5, 0.5, 0], ["Al", "1d", 0.5, 0.5, 0.5]], "relaxed_in": "r²SCAN", "starting_structure": "a calculated one from the Alexandria database"}, "ground_state": {"method": "r²SCAN", "program": "dft", "energy_above_hull_meV_per_atom": 35, "magnetic_order": "none"}, "notes_on_the_results": {"notes": ["The plasma frequency is 3.65 eV in the ab plane and 4.01 along c, with a root mean square of 3.78. On their own k-mesh, these sums have 0.68 states per eV and atom at the Fermi level.", "The resistivity times λ is 17.9 × 10⁻¹⁶ Ω m² in the ab plane and 14.2 along c, with a harmonic mean of 16.5.", "The remaining notes are on the crystal's structure and ground state.", "Learned potentials relaxed some other structures of this formula and put them higher, and DFT didn't calculate them, so one may still be lower."]}, "run_times": {"this_property": ["r²SCAN single point with band energies, 3 runs (4 atoms, 486 k-points): from 10 s (bands at 92 k-points) to 17 s (bands at 320 k-points) on 4 vCPUs (AMD EPYC), summing to 39 s.", "BoltzTraP2, band interpolation and Boltzmann transport, 2 runs (4 atoms, 5 bands): 6 s (92 irreducible k-points) and 7 s (228 irreducible k-points) on 4 vCPUs (AMD EPYC).", "Together these used 3.5 vCPU-minutes."]}}